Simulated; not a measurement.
{"formula": "Ba3MnMo2O9", "space_group": "C2", "property": "orbital make-up of the electronic states", "method": {"name": "r²SCAN+U (U = 1.7 eV on Mn and 2.7 eV on Mo), with Löwdin's projections of the states", "program": "our DFT code", "known_error": "In our tests on eleven compounds of Cr to Ni, VASP's U, which acts on other orbitals than our DFT code's, gave the d states 1 to 9 points more of the valence edge, in one made the lowest empty state another band's, and moved the d states' centre up by up to 0.4 eV and the anion's p down by up to 0.6 in the five where those were compared, while another choice of orbitals often changes a share by 10 to 60% of itself."}, "notes": ["Our DFT code projects the states on free atoms' orbitals, made orthogonal by Löwdin's method, and our own script averages over energy, so counts and shares are approximate.", "A shell's centre is the mean energy of the middle 80% of its filled states, over all its element's atoms, and its marks are the means around their 10% and 90% points. Its count includes its share of the bonds, so a formally empty shell has one too.", "What a shell has below the lowest energy that is counted, as in the 2s bands of N, O and F, is left out, so its count can be short.", "Energies are from the valence-band top, and states are counted down to −12 eV, or −17 for Ba 5p. A shell may have gaps between its marks, so its centre is a mean and needn't be a level. Weight in a distant band can pull a mark far out, and the centre too.", "The U lowers the filled states of the shell that it acts on and raises the empty ones, so these figures depend on its size.", "The shares of the highest filled and the lowest empty state are means over any states that are degenerate with them. Those within 0.3 eV can differ, since a flatter band nearby can outweigh that state.", "The rest of the states lies in shells that aren't named, such as most elements' outer s, or in no orbital, as between the atoms. Most metals' empty p shells aren't projected on, so their neighbours' counts and shares take in part of that weight.", "The empty d shell of Ba is projected on for the shares, and not for the counts.", "The d shell of Ba is wide enough to take in part of the neighbours' states, so its weight in the filled states can be too high.", "These states are calculated without spin–orbit coupling, which would split Ba 5p.", "The remaining notes are on the crystal's structure and ground state.", "The gap in r²SCAN+U may be too narrow, but a U on Mo or W can also open a gap in a crystal that is really a metal.", "r²SCAN+U can choose the wrong magnetic order, or give one to a crystal that really has none.", "With a U, an order of the d orbitals can distort a crystal far more than it really does."], "caution": "The crystal's structure or ground state is in some doubt; see the notes after the results.", "values": {"filled_shells": {"Ba 5p": {"electrons_per_atom": 5.9, "centre_eV": -12.2, "lower_mark_eV": -12.5, "upper_mark_eV": -10.9}, "Mn 3d": {"electrons_per_atom": 5.2, "centre_eV": -2.88, "lower_mark_eV": -5.3, "upper_mark_eV": -0.8}, "Mo 4d": {"electrons_per_atom": 3.5, "centre_eV": -4.98, "lower_mark_eV": -6.6, "upper_mark_eV": -0.9}, "O 2p": {"electrons_per_atom": 5.0, "centre_eV": -3.82, "lower_mark_eV": -6.0, "upper_mark_eV": -2.1}}, "shares_within_0.3_eV_of_the_valence_band_top_percent": {"O 2p": 47, "Mo 4d": 46, "Ba 5d": 4, "the rest": 3}, "shares_within_0.3_eV_of_the_conduction_band_bottom_percent": {"Mo 4d": 65, "O 2p": 23, "Ba 5d": 5, "Mn 3d": 4, "the rest": 4}, "shares_of_the_highest_filled_state_percent": {"O 2p": 49, "Mo 4d": 45, "Ba 5d": 2, "the rest": 4}, "shares_of_the_lowest_empty_state_percent": {"Mo 4d": 66, "O 2p": 20, "Ba 5d": 6, "Mn 3d": 5, "the rest": 4}, "other_spins_edge_below_the_valence_band_top_eV": 0.48, "other_spins_edge_above_the_conduction_band_bottom_eV": 0.75, "top_and_bottom_have_opposite_spins": false}, "structure": {"cell": {"a": 10.108, "b": 5.763, "c": 7.114, "beta": 90.73}, "sites": [["Ba", "2a", 0, 0, 0], ["Ba", "4c", 0.1666, 0.495, 0.3365], ["Mn", "2b", 0, 0.9997, 0.5], ["Mo", "4c", 0.1658, 0.4944, 0.8281], ["O", "2a", 0, 0.4992, 0], ["O", "4c", 0.0872, 0.2558, 0.6772], ["O", "4c", 0.0896, 0.7346, 0.6865], ["O", "4c", 0.1745, 0.9911, 0.3248], ["O", "4c", 0.2466, 0.2756, 0.0021]], "relaxed_in": "r²SCAN+U (U = 1.7 eV on Mn and 2.7 eV on Mo)", "starting_structure": "a calculated one from the Open Quantum Materials Database"}, "ground_state": {"method": "r²SCAN+U", "program": "our DFT code", "energy_above_hull_meV_per_atom": 11, "magnetic_order": "ferrimagnetic", "kind_of_order_is_decided_in_this_method": false}, "notes_on_the_results": {"notes": ["The highest energy at which Ba 5p holds most of the states is −11.88 eV, and the next band begins 4.75 eV above that.", "The remaining notes are on the crystal's structure and ground state.", "The crystal's relaxation began in space group P-3m1 with 15 atoms in the primitive cell, and didn't keep that symmetry.", "The magnetic order is undecided, since the lowest states are too close to rank with confidence.", "The gap depends on the order: in r²SCAN+U and on the same k-points, another state, with opposed spins and no net moment, has a gap that is 0.43 eV wider.", "The electrons with a U may settle in several states, and this is the lowest that a search found in this cell."]}, "run_times": {"this_property": ["Our DFT code, r²SCAN+U single point with density of states, 2 runs (15 atoms, 144 k-points, 968-point k-mesh for the density of states, spin-polarised): 2.2 min each on 16 vCPUs (AMD EPYC).", "Of these, the runs added for the analysis of the shells (methods run: r²SCAN+U) used 36 vCPU-minutes.", "Of these, the runs added for the analysis of the band edges (methods run: r²SCAN+U) used 36 vCPU-minutes.", "A calculation may also rest on runs that weren't added for it."]}}